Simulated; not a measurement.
{"formula": "Cu5ZnIn2", "space_group": "P4/mmm", "property": "relaxed structure and formation energy", "method": {"name": "r²SCAN", "program": "dft", "known_error": "On alloys and other crystals with few anions or none in our tests, it missed measured formation enthalpies by 0.05 eV per atom and volumes by 1.5% on average. Its competing phases and elements may have used any of our builds. Put on one zero, their energies agreed within 0.13 meV per atom in nine of ten, but about one magnetic run in fifty ended in another state."}, "notes": ["A learned potential took the relaxation's first steps, and DFT finished it. No distortion of lower symmetry was looked for, except any that an order of spins or orbitals brings, so the crystal may be unstable against one.", "The hull is built from a list of measured and predicted phases of these elements, in the same method. Most of those were relaxed by a learned potential and then loosely by DFT, which in a few left the potential's cell as it was.", "In our tests the cohesive energies of 22 transition metals missed by 0.4 eV per atom on average, and a compound carries its elements' errors in proportion.", "The states at the Fermi level are averaged over about 0.1 eV.", "A label such as Cu1 counts that element's sites, in the structure's order.", "The formation energy is relative to fcc Cu, hcp Zn and tetragonal In.", "Our list of phases has no other structure of this formula, so none was compared."], "values": {"formation_energy_eV_per_atom": 0.01, "energy_above_hull_meV_per_atom": 79, "cohesive_energy_eV_per_atom": 3.21, "band_gap_eV": 0.0, "states_at_fermi_level_per_eV_per_atom": 0.22, "unenhanced_sommerfeld_coefficient_mJ_per_K2_per_mol_of_atoms": 0.52, "density_g_per_cm3": 8.99, "volume_Å3_per_atom": 14.14, "magnetic_order": "none", "dimensions_of_bonding": 3, "is_polar": false, "nearest_neighbours_Å": {"Cu–Cu": 2.63, "Cu–In": 2.63, "Cu–Zn": 2.65}, "neighbours": {"Cu1": "8 Cu at 2.63 Å and 6 In (2 at 3.04 and 4 at 3.05 Å)", "Cu2": "8 Cu (2 at 2.63 and 6 at 3.01 to 3.08 Å), 4 In (2 at 2.63 and 2 at 2.65 Å) and 2 Zn at 2.65 Å", "Zn": "8 Cu at 2.65 Å and 6 In (2 at 3.04 and 4 at 3.05 Å)", "In1": "10 Cu (8 at 2.65 and 2 at 3.04 Å) and 4 Zn at 3.05 Å", "In2": "12 Cu (8 at 2.63 and 4 at 3.05 Å) and 2 Zn at 3.04 Å"}, "lowest_mixture_of_other_formulas": [{"formula": "CuIn", "space_group": "P6/mmm", "share_of_atoms": 0.5, "formation_energy_eV_per_atom": -0.061, "structure_is_from": "Alexandria"}, {"formula": "Cu3Zn", "space_group": "Pm-3m", "share_of_atoms": 0.5, "formation_energy_eV_per_atom": -0.076, "structure_is_by_analogy": true}], "energy_above_that_mixture_meV_per_atom": 79}, "structure": {"cell": {"a": 4.311, "c": 6.09}, "sites": [["Cu", "1a", 0, 0, 0], ["Cu", "4i", 0, 0.5, 0.2472], ["Zn", "1d", 0.5, 0.5, 0.5], ["In", "1b", 0, 0, 0.5], ["In", "1c", 0.5, 0.5, 0]], "relaxed_in": "r²SCAN", "before_relaxation": {"source": "a calculated one from the Open Quantum Materials Database", "space_group": "P4/mmm", "cell": {"a": 4.337, "c": 6.135}, "sites": [["Cu", "1a", 0, 0, 0], ["Cu", "4i", 0, 0.5, 0.2491], ["Zn", "1d", 0.5, 0.5, 0.5], ["In", "1b", 0, 0, 0.5], ["In", "1c", 0.5, 0.5, 0]]}}, "notes_on_the_results": {"notes": ["No lower state came from starting with parallel spins."]}, "run_times": {"relaxation_and_ground_state": ["The learned potential PET-MAD, first guess at the structure, which DFT may not use (8 atoms): 16 s on 4 vCPUs (AMD EPYC).", "r²SCAN single point, 5 runs (8 atoms): from 10 s (256 k-points, light settings) to 19 s (768 k-points) on 4 vCPUs (Intel Xeon), summing to 66 s.", "r²SCAN relaxation (8 atoms, 360 k-points, 5 steps): 23 s on 4 vCPUs (Intel Xeon).", "r²SCAN relaxation (8 atoms, 768 k-points, 5 steps): 6 s on 16 vCPUs (AMD EPYC).", "r²SCAN single point with band energies (8 atoms, 392 k-points, bands at 193 k-points): 18 s on 4 vCPUs (Intel Xeon).", "Together these used 9.8 vCPU-minutes."]}}